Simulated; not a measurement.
{"series": "on bare TiN(100): SiHL₃ dissociates at its bond to L", "what_changes": "the ligand L", "about": "These values are gathered from the members' own records, and the series may have further members that aren't given here. A pair of members is compared in the methods that have both. The methods disagree on it if two put it in opposite orders, each by more than any stated margin, and it's otherwise too close to tell if one is within that margin. Signs are counted likewise. A percentage is null where the mean size is within the margin. Agreement between methods doesn't show that they're right.", "quantities": [{"quantity": "the barrier from the lowest earlier minimum on the surface to the saddle, in eV", "methods_and_checks": ["Plane-wave PAW DFT on slabs in the DFT code, with no zero-point terms. A learned potential proposed the structures, r²SCAN+rVV10 converged them, and any other method is a single point on those. This sort of step missed our check against measurements. Against 10 barriers from the gas to the dissociation of H₂, CH₄ and NH₃ on elemental metals, derived from experiments, r²SCAN+rVV10 was off by 0.34 eV on average (55% of their mean size), and too low in 9. Of 24 differences over 0.3 eV between those cases, r²SCAN+rVV10 had the right sign in 24, and was off by 0.26 eV (35%) on average. Most of the references are for a rigid face, where ours relaxes. That of H₂ on Ru is on the way in from the gas, where ours is a later saddle. No precursor was checked. RPBE has no dispersion term, so can put a state that dispersion binds, as it does a large adsorbed molecule, far too high. The methods' agreement is therefore also counted without it."], "members": [{"member": "Cl", "r²SCAN+rVV10": 0.39, "rev-vdW-DF2": 0.36, "RPBE": 0.19}, {"member": "NMe₂", "note": "Its own record lists a doubt. The program warned of one of its states in rev-vdW-DF2 and RPBE.", "r²SCAN+rVV10": 0.21, "rev-vdW-DF2": 0.21, "RPBE": 0.17}], "agreement": {"margin": 0.03, "all methods but RPBE": {"on_each_member's_sign": {"agree": 2, "disagree": 0}, "on_each_pair's_order": {"agree": 1, "disagree": 0}}, "all methods": {"on_each_member's_sign": {"agree": 2, "disagree": 0}, "on_each_pair's_order": {"agree": 0, "disagree": 0, "too_close_to_tell": 1}}, "rev-vdW-DF2 against r²SCAN+rVV10": {"on_each_member's_sign": {"agree": 2, "disagree": 0}, "on_each_pair's_order": {"agree": 1, "disagree": 0}, "mean_difference": -0.015, "mean_absolute_difference_as_percent_of_the_mean_size": 5.0, "mean_absolute_difference_in_changes_between_members_as_percent_of_their_mean_size": 16.7}, "RPBE against r²SCAN+rVV10": {"on_each_member's_sign": {"agree": 2, "disagree": 0}, "on_each_pair's_order": {"agree": 0, "disagree": 0, "too_close_to_tell": 1}, "mean_difference": -0.12, "mean_absolute_difference_as_percent_of_the_mean_size": 40.0, "mean_absolute_difference_in_changes_between_members_as_percent_of_their_mean_size": 88.9}}}, {"quantity": "the largest rise on the whole way from the reactants to the products, any desorption included, in eV", "methods_and_checks": ["Plane-wave PAW DFT on slabs in the DFT code, with no zero-point terms. A learned potential proposed the structures, r²SCAN+rVV10 converged them, and any other method is a single point on those. This sort of step missed our check against measurements. Against 10 barriers from the gas to the dissociation of H₂, CH₄ and NH₃ on elemental metals, derived from experiments, r²SCAN+rVV10 was off by 0.34 eV on average (55% of their mean size), and too low in 9. Of 24 differences over 0.3 eV between those cases, r²SCAN+rVV10 had the right sign in 24, and was off by 0.26 eV (35%) on average. Most of the references are for a rigid face, where ours relaxes. That of H₂ on Ru is on the way in from the gas, where ours is a later saddle. No precursor was checked. RPBE has no dispersion term, so can put a state that dispersion binds, as it does a large adsorbed molecule, far too high. The methods' agreement is therefore also counted without it."], "members": [{"member": "Cl", "r²SCAN+rVV10": 0.39, "rev-vdW-DF2": 0.36, "RPBE": 0.19}, {"member": "NMe₂", "note": "Its own record lists a doubt. The program warned of one of its states in rev-vdW-DF2 and RPBE.", "r²SCAN+rVV10": 0.21, "rev-vdW-DF2": 0.21, "RPBE": 1.5}], "agreement": {"margin": 0.03, "all methods but RPBE": {"on_each_member's_sign": {"agree": 2, "disagree": 0}, "on_each_pair's_order": {"agree": 1, "disagree": 0}}, "all methods": {"on_each_member's_sign": {"agree": 2, "disagree": 0}, "on_each_pair's_order": {"agree": 0, "disagree": 1}}, "rev-vdW-DF2 against r²SCAN+rVV10": {"on_each_member's_sign": {"agree": 2, "disagree": 0}, "on_each_pair's_order": {"agree": 1, "disagree": 0}, "mean_difference": -0.015, "mean_absolute_difference_as_percent_of_the_mean_size": 5.0, "mean_absolute_difference_in_changes_between_members_as_percent_of_their_mean_size": 16.7}, "RPBE against r²SCAN+rVV10": {"on_each_member's_sign": {"agree": 2, "disagree": 0}, "on_each_pair's_order": {"agree": 0, "disagree": 1}, "mean_difference": 0.545, "mean_absolute_difference_as_percent_of_the_mean_size": 248.3, "mean_absolute_difference_in_changes_between_members_as_percent_of_their_mean_size": 827.8}}}, {"quantity": "the saddle's energy from the gas, in eV", "methods_and_checks": ["Plane-wave PAW DFT on slabs in the DFT code, with no zero-point terms. A learned potential proposed the structures, r²SCAN+rVV10 converged them, and any other method is a single point on those. This sort of step missed our check against measurements. Against 10 barriers from the gas to the dissociation of H₂, CH₄ and NH₃ on elemental metals, derived from experiments, r²SCAN+rVV10 was off by 0.34 eV on average (55% of their mean size), and too low in 9. Of 24 differences over 0.3 eV between those cases, r²SCAN+rVV10 had the right sign in 24, and was off by 0.26 eV (35%) on average. Most of the references are for a rigid face, where ours relaxes. That of H₂ on Ru is on the way in from the gas, where ours is a later saddle. No precursor was checked. RPBE has no dispersion term, so can put a state that dispersion binds, as it does a large adsorbed molecule, far too high. The methods' agreement is therefore also counted without it."], "members": [{"member": "Cl", "r²SCAN+rVV10": -1.58, "rev-vdW-DF2": -1.3, "RPBE": -0.02}, {"member": "NMe₂", "note": "Its own record lists a doubt. The program warned of one of its states in rev-vdW-DF2 and RPBE.", "r²SCAN+rVV10": -1.18, "rev-vdW-DF2": -0.84, "RPBE": 1.5}], "agreement": {"margin": 0.03, "all methods but RPBE": {"on_each_member's_sign": {"agree": 2, "disagree": 0}, "on_each_pair's_order": {"agree": 1, "disagree": 0}}, "all methods": {"on_each_member's_sign": {"agree": 0, "disagree": 1, "too_close_to_tell": 1}, "on_each_pair's_order": {"agree": 1, "disagree": 0}}, "rev-vdW-DF2 against r²SCAN+rVV10": {"on_each_member's_sign": {"agree": 2, "disagree": 0}, "on_each_pair's_order": {"agree": 1, "disagree": 0}, "mean_difference": 0.31, "mean_absolute_difference_as_percent_of_the_mean_size": 22.5, "mean_absolute_difference_in_changes_between_members_as_percent_of_their_mean_size": 15.0}, "RPBE against r²SCAN+rVV10": {"on_each_member's_sign": {"agree": 0, "disagree": 1, "too_close_to_tell": 1}, "on_each_pair's_order": {"agree": 1, "disagree": 0}, "mean_difference": 2.12, "mean_absolute_difference_as_percent_of_the_mean_size": 153.6, "mean_absolute_difference_in_changes_between_members_as_percent_of_their_mean_size": 280.0}}}, {"quantity": "the adsorption energy, in eV", "methods_and_checks": ["Plane-wave PAW DFT on slabs in the DFT code, with no zero-point terms. A learned potential proposed the structures, r²SCAN+rVV10 converged them, and any other method is a single point on those. This sort of step missed our check against measurements. Against 10 barriers from the gas to the dissociation of H₂, CH₄ and NH₃ on elemental metals, derived from experiments, r²SCAN+rVV10 was off by 0.34 eV on average (55% of their mean size), and too low in 9. Of 24 differences over 0.3 eV between those cases, r²SCAN+rVV10 had the right sign in 24, and was off by 0.26 eV (35%) on average. Most of the references are for a rigid face, where ours relaxes. That of H₂ on Ru is on the way in from the gas, where ours is a later saddle. No precursor was checked. RPBE has no dispersion term, so can put a state that dispersion binds, as it does a large adsorbed molecule, far too high. The methods' agreement is therefore also counted without it."], "members": [{"member": "Cl", "r²SCAN+rVV10": -1.97, "rev-vdW-DF2": -1.67, "RPBE": -0.21}, {"member": "NMe₂", "note": "Its own record lists a doubt. The program warned of one of its states in rev-vdW-DF2 and RPBE.", "r²SCAN+rVV10": -1.38, "rev-vdW-DF2": -1.05, "RPBE": 1.32}], "agreement": {"margin": 0.03, "all methods but RPBE": {"on_each_member's_sign": {"agree": 2, "disagree": 0}, "on_each_pair's_order": {"agree": 1, "disagree": 0}}, "all methods": {"on_each_member's_sign": {"agree": 1, "disagree": 1}, "on_each_pair's_order": {"agree": 1, "disagree": 0}}, "rev-vdW-DF2 against r²SCAN+rVV10": {"on_each_member's_sign": {"agree": 2, "disagree": 0}, "on_each_pair's_order": {"agree": 1, "disagree": 0}, "mean_difference": 0.315, "mean_absolute_difference_as_percent_of_the_mean_size": 18.8, "mean_absolute_difference_in_changes_between_members_as_percent_of_their_mean_size": 5.1}, "RPBE against r²SCAN+rVV10": {"on_each_member's_sign": {"agree": 1, "disagree": 1}, "on_each_pair's_order": {"agree": 1, "disagree": 0}, "mean_difference": 2.23, "mean_absolute_difference_as_percent_of_the_mean_size": 133.1, "mean_absolute_difference_in_changes_between_members_as_percent_of_their_mean_size": 159.3}}}, {"quantity": "the reaction energy, in eV", "methods_and_checks": ["Plane-wave PAW DFT on slabs in the DFT code, with no zero-point terms. A learned potential proposed the structures, r²SCAN+rVV10 converged them, and any other method is a single point on those. This sort of step missed our check against measurements. Against 10 barriers from the gas to the dissociation of H₂, CH₄ and NH₃ on elemental metals, derived from experiments, r²SCAN+rVV10 was off by 0.34 eV on average (55% of their mean size), and too low in 9. Of 24 differences over 0.3 eV between those cases, r²SCAN+rVV10 had the right sign in 24, and was off by 0.26 eV (35%) on average. Most of the references are for a rigid face, where ours relaxes. That of H₂ on Ru is on the way in from the gas, where ours is a later saddle. No precursor was checked. RPBE has no dispersion term, so can put a state that dispersion binds, as it does a large adsorbed molecule, far too high. The methods' agreement is therefore also counted without it."], "members": [{"member": "Cl", "r²SCAN+rVV10": -2.5, "rev-vdW-DF2": -2.17, "RPBE": -0.98}, {"member": "NMe₂", "note": "Its own record lists a doubt. The program warned of one of its states in rev-vdW-DF2 and RPBE.", "r²SCAN+rVV10": -1.48, "rev-vdW-DF2": -1.16, "RPBE": 0.65}], "agreement": {"margin": 0.03, "all methods but RPBE": {"on_each_member's_sign": {"agree": 2, "disagree": 0}, "on_each_pair's_order": {"agree": 1, "disagree": 0}}, "all methods": {"on_each_member's_sign": {"agree": 1, "disagree": 1}, "on_each_pair's_order": {"agree": 1, "disagree": 0}}, "rev-vdW-DF2 against r²SCAN+rVV10": {"on_each_member's_sign": {"agree": 2, "disagree": 0}, "on_each_pair's_order": {"agree": 1, "disagree": 0}, "mean_difference": 0.325, "mean_absolute_difference_as_percent_of_the_mean_size": 16.3, "mean_absolute_difference_in_changes_between_members_as_percent_of_their_mean_size": 1.0}, "RPBE against r²SCAN+rVV10": {"on_each_member's_sign": {"agree": 1, "disagree": 1}, "on_each_pair's_order": {"agree": 1, "disagree": 0}, "mean_difference": 1.82, "mean_absolute_difference_as_percent_of_the_mean_size": 91.7, "mean_absolute_difference_in_changes_between_members_as_percent_of_their_mean_size": 59.8}}}]}